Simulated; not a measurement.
{"fragment": "HCOOH", "formula": "CH2O2", "covered_by": "PF3*, 3 in the cell, or 2.9 a nm²", "face": "Ru(0001)", "about": "Part of a network of reactions for the thermal atomic layer deposition of Ru on itself. The slab was cut from the crystal at rev-vdW-DF2's lattice (a = 2.711, c = 4.276 Å), and is 6.4 Å thick, with its lowest 50% of atoms held. In rev-vdW-DF2's tests of this slab with Cl, CO and an adatom, a finer k-mesh than the energies' moved an energy of adsorption by up to 0.01 eV (0.5%), a wider cell (where the site was the same) by 0.01 eV (0.6%), and more held layers by 0.07 eV (3.3%), where the percentages are of those energies' mean size.", "method": "Plane-wave PAW DFT in our DFT code. rev-vdW-DF2 made the structures and vibrations, from starts that learned potentials proposed, and r²SCAN+rVV10, optB88-vdW and RPBE are single points on those structures. optB88-vdW is close kin to rev-vdW-DF2, so their agreement shows little. RPBE has no dispersion, so it binds large fragments too weakly, to the slab and to each other. A star marks what is adsorbed. Energies are electronic, with no zero-point energy unless they say so. PET-MAD ran with D3 dispersion. The slab is Ru64, with its lowest 32 atoms held, in a cell of 1.02 nm² by 25 Å, with a dipole correction. Its k-mesh is 2×2 shifted for structures and 3×3 shifted for energies, which are extrapolated from a Gaussian smearing of 0.2 eV. Each energy had a search for lower electronic states. rev-vdW-DF2's also tested for a magnet, and the other methods have spin only where it found one. In a bond or a structure the slab's atoms are marked (s) and the layer's (l), and z is from the slab's highest atom under the layer alone. Atoms count as bonded within 1.22 times the sum of their covalent radii plus 0.1 Å, and hollows of different stacking aren't told apart. Wavenumbers are with the slab held still, so by the reduced mass the stretch of a bond to one of its atoms is too low, by up to about half where that atom is much the lighter. The layer is held still too, so the stretch of a heavy atom's bond to one of its light atoms can be several times too low. The layer's copies are spectators, and whatever the equation names is added to them. Every structure has that same count, which stay whole on the slab but are arranged anew, and its energy is taken against the layer alone, as its own search arranged it, which needn't be the lowest way. What is added can squeeze the spectators into the rest of a small cell, which can cost more than on a wide face at this coverage. Only a metal atom that is added, bare or in a complex, may bond to spectators, and not if one of its ligands is their like. Any other bond to one counts as another species, and so as another step. Whether such a layer would form, or last at a process's temperature, isn't tested here.", "the_layer_alone_in_rev-vdW-DF2": {"copies_by_their_bonds": {"P to 1 Ru": 3}}, "known_errors": ["Against 9 binding energies of H, O and small molecules on Ru, Rh and Ir, derived from measurements, the mean absolute error was 0.33 eV (29% of the mean size) in rev-vdW-DF2, 0.49 (43%) in r²SCAN+rVV10, 0.33 (29%) in optB88-vdW and 0.29 (25%) in RPBE. In rev-vdW-DF2, all of them were too strong. RPBE's error is mostly that of NH₃ and two alkanes, which it binds too weakly or not at all. In rev-vdW-DF2, 7 differences between them of over 0.2 eV (0.61 on average) were 25% off, and 100% had the right sign. So rev-vdW-DF2 missed our pass mark (0.2 eV and 25%, with differences under 50% off and 85% right in sign). Trends between faces are barely tested. No measured case had a halogen, a precursor or a large ligand, or was on Mo or a compound.", "That check is of clean faces. Among spectators only two values were checked, water's binding among O on Ru and CO's barrier to burning among O on Rh (with 0.44 of a layer, against the measured 0.5), and the mean absolute error was 0.18 eV (20% of the mean size) in rev-vdW-DF2, 0.33 (37%) in r²SCAN+rVV10, 0.18 (21%) in optB88-vdW and 0.27 (30%) in RPBE. These are too few for a pass.", "A lower arrangement may exist. A fragment that is no step's reactant has seldom had such a start.", "Of 161 random states and tops on covered faces, a search twice as long from another seed found one lower by over 0.1 eV for 29 (18%), by 1.12 eV at most, and only a higher one for 25. It found one for 1 of the 2 that had none.", "In 14 random cases with no spin in the narrower cells, VASP's r²SCAN+rVV10 gave the saddles' heights over their two ends within 0.008 eV of this program's on average (1.0% of their mean size), and 0.04 eV at worst."], "search": "The learned potential PET-MAD relaxed 72 starts, and then 32 changes to the lowest. Some were set aside, as it broke up (9 starts). Another learned potential relaxed the lowest again. DFT relaxed 5 of the proposed structures.", "reaction": "HCOOH(g) → HCOOH*", "its_energy_eV": {"covered": {"rev-vdW-DF2": -0.95, "r²SCAN+rVV10": -1.14, "optB88-vdW": -1.02, "RPBE": -0.2, "range": "0.94 eV, 114% of their mean size (0.19 eV without RPBE)", "signs": "agree"}, "clean": {"rev-vdW-DF2": -0.84, "r²SCAN+rVV10": -1.02, "optB88-vdW": -0.86, "RPBE": -0.19}}, "rise_from_the_clean_face_eV": {"rev-vdW-DF2": -0.11, "r²SCAN+rVV10": -0.12, "optB88-vdW": -0.16, "RPBE": -0.02, "range": "0.14 eV, 137% of their mean size (0.05 eV without RPBE)", "signs": "too near zero to tell"}, "in_rev-vdW-DF2": {"bonded": "O to 1 Ru", "bonded_on_the_clean_face": "O to 1 Ru", "bonds_to_the_slab_Å": {"O1–Ru(s)": [2.16]}, "own_bonds_Å": {"O1–C2": 1.24, "C2–H3": 1.1, "C2–O4": 1.3, "O4–H5": 1.02}, "bader_charge_e": -0.02, "bader_charges_e": {"O1": -1.14, "C2": 1.57, "H3": 0.12, "O4": -1.08, "H5": 0.51}, "work_function_eV": {"the_layer_alone": 5.68, "with_it": 5.19}, "wavenumbers_cm-1": "64 75 96 141 268 280 654 727 972 1152 1301 1350 1586 2808 3021", "to_the_nearest_spectators_Å": ["O4–F(l) 3.05", "O1–F(l) 3.25", "C2–F(l) 3.25"], "structure_Å": "O1 0.00 0.00 2.08; C2 -0.69 -0.36 3.04; H3 -0.36 -0.12 4.07; O4 -1.81 -1.02 3.00; H5 -2.06 -1.21 2.03; Ru(s) -0.30 -0.22 -0.05; F(l) -2.10 -4.06 3.06; F(l) 2.64 -1.67 2.97; F(l) -2.89 2.02 2.95"}, "run_times": ["a search for a fragment's layers with the learned potential PET-MAD (96 atoms): 1,696 s on 16 vCPUs (AMD EPYC).", "anneals by molecular dynamics, and relaxations with a learned potential, and not DFT (76 atoms): 89 s on one shared H100.", "relaxations with a learned potential, and not DFT, 2 runs (76 to 81 atoms): 1 to 2 s each on one shared H100.", "rev-vdW-DF2 relaxation of a slab in our DFT code, 9 runs (76 to 81 atoms): 71 to 457 s each on 16 vCPUs (AMD EPYC, Intel Xeon).", "rev-vdW-DF2 single point on a slab in our DFT code, with a search for lower electronic states, 4 runs (76 to 81 atoms): 37 to 696 s each on 16 vCPUs (AMD EPYC, Intel Xeon).", "a search for a fragment's poses with the learned potential PET-MAD (69 atoms): 489 s on 16 vCPUs (AMD EPYC).", "a search for a fragment's poses among spectators with the learned potential PET-MAD (81 atoms): 354 s on 16 vCPUs (AMD EPYC).", "r²SCAN+rVV10 single point on a slab in our DFT code, with a search for lower electronic states, 2 runs (76 to 81 atoms): 144 to 176 s each on 16 vCPUs (AMD EPYC).", "optB88-vdW single point on a slab in our DFT code, with a search for lower electronic states, 2 runs (76 to 81 atoms): 54 to 90 s each on 16 vCPUs (AMD EPYC, Intel Xeon).", "RPBE single point on a slab in our DFT code, with a search for lower electronic states, 2 runs (76 to 81 atoms): 43 to 48 s each on 16 vCPUs (AMD EPYC).", "rev-vdW-DF2 force constants of an adsorbate by finite differences in our DFT code (81 atoms): 1,382 s on 16 vCPUs (Intel Xeon)."]}